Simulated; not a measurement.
{"material": "amorphous SiO₂/largely crystalline HfO₂ with an oxide layer of 75% Sn and 25% Nb", "family": "dipole layers between amorphous silica and largely crystalline hafnia", "design": {"dopant": "Sn", "codopant": "Nb", "share": 25}, "added_cations_1e14_per_cm2": {"Nb": 1.81, "Sn": 5.44}, "method": "Learned potentials made this structure. NEP89 quenched the two films, and PET-MAD relaxed them, and then, with every mass set to 25 u, melted the middle of the stack at 5000 K, held it at 3200 K for 4.5 ps, cooled it to 1400 K in 9 ps and then to 100 K, and relaxed it. r²SCAN at 500 eV (PAW, Γ point, dipole correction) then relaxed it for up to 12 steps, towards 0.12 eV/Å. Atoms tagged 0 stayed where the potentials put them, and those tagged 2 moved as one body. The undoped stacks' and crystalline oxides' values were calculated beforehand in the DFT code, with the same PAW files. A threshold shift is the vacuum step of a blank, which is the same stack with a layer of HfO₂, less this stack's.", "check_against_measurements": "This method missed its check: for six elements, differences between mean shifts were 0.32 V off, where 0.25 was allowed and predicting no change gives 0.44. That supports a large change's direction, and not its size. The other quantities are unchecked. No measured shift was compared for Nb. No measured shift was compared for Sn.", "limits": "There is no silicon channel, gate metal or fixed charge, and the layer was put at the interface by hand. The potentials have no explicit long-range electrostatics. PET-MAD's energies favour large dipoles more than r²SCAN's do, so it probably exaggerates differences between layers. The slab's free faces can set its gap. The melt's height is fixed by an assumed volume for each oxide, which the added thickness mostly repeats.", "note": "This is one small glass. Its step scatters from glass to glass by 0.6 to 1.2 V, depending on the layer, so only the mean of many is a prediction. A state's shares are as the DFT code divides it among the atoms, and another division would give other shares.", "zero_of_the_shifts": "The blank only adds HfO₂ to HfO₂, which should shift nothing, yet its vacuum step lies 0.26 ± 0.05 V from that of the stack with no layer, for an unknown cause. So the zero of these shifts is unsure by about that much, and those from the blank were mostly more negative than the measured ones. This layer's mean shift is negative from the blank and positive from the stack with no layer, so the calculation doesn't show which way it moves a threshold.", "threshold_shift_of_all_cells_V": {"mean": -0.129, "standard_error": 0.076, "cells": 112, "mean_from_the_stack_with_no_layer": 0.129}, "left_out_of_the_mean_because": "the gap was under 0.2 eV", "r2SCAN": {"vacuum_step_hafnia_less_silica_eV": -0.717, "slab_gap_eV": 0.013, "highest_filled_state_shares": {"O": 0.92, "Si": 0.0, "Hf": 0.03, "Sn": 0.04, "Nb": 0.0}, "lowest_empty_state_shares": {"O": 0.96, "Si": 0.0, "Hf": 0.04, "Sn": 0.0, "Nb": 0.0}, "threshold_shift_V": -0.745, "largest_force_left_eV_per_angstrom": 0.092, "dopants": {"Nb": {"effective_coordination_number": 4.21, "oxygen_bond_angstrom": 1.868, "share_of_its_oxygens_on_Si": 0.0, "share_of_its_oxygens_on_Hf": 0.89}, "Sn": {"effective_coordination_number": 4.75, "oxygen_bond_angstrom": 2.052, "share_of_its_oxygens_on_Si": 0.5, "share_of_its_oxygens_on_Hf": 0.59}}, "Si_O_Si_bridges": 40, "oxygens_on_one_Si": 16, "O_O_bonds": 0}, "structure_from_the_learned_potentials": {"cell_angstrom": [10.5, 10.5, 30.0], "elements": "O Si O O O O O O O O O O O Si Si Si O O Si Si O O O O Si Si O Si Si O Si O Si O O O O Si O Si Si O O O Si O O O O O Si O O O O O O O Si O Si O Si O O Si Si Si Si O O O Hf O O Hf Hf O O O O O O O O O O O O Hf O O O Hf O Hf O O O O O O Hf O Hf O O Hf Hf Hf O O Hf O O O Hf Hf O O O O Hf O Hf Hf O Hf O Hf O Hf O O Hf Hf O O O Hf O O O Hf Sn O Nb Sn Nb O O O O O O O O Sn O O O Sn O O O O Sn Sn O", "tags": "0110011100010000110011011111000110010011100000101001011000011110001100111112112222211121222111121121222111221121222211221121212211222112221112121111111111111111111111111", "positions_angstrom": [[9.02, 7.674, 6.358], [9.186, 8.03, 12.191], [1.116, 6.173, 10.822], [6.569, 7.898, 8.967], [5.704, 0.952, 8.009], [3.583, 6.108, 17.123], [10.458, 8.957, 12.462], [2.691, 1.727, 9.926], [7.184, 9.766, 6.42], [5.627, 4.313, 5.792], [6.888, 3.154, 7.676], [1.897, 5.633, 15.482], [9.786, 10.264, 6.317], [10.114, 6.482, 6.696], [3.222, 9.884, 6.638], [6.782, 3.162, 6.048], [8.212, 8.442, 13.429], [8.875, 6.446, 15.389], [4.653, 4.762, 7.057], [9.652, 3.538, 6.332], [3.349, 4.956, 10.13], [3.29, 7.527, 10.986], [3.261, 10.345, 8.19], [5.575, 3.089, 10.008], [6.658, 8.478, 13.937], [2.539, 6.401, 10.114], [1.897, 9.737, 10.379], [4.044, 6.946, 18.446], [9.175, 4.836, 8.954], [6.327, 1.685, 5.557], [5.993, 0.391, 6.485], [7.003, 10.091, 10.458], [3.108, 9.113, 11.272], [0.166, 2.249, 6.191], [3.303, 5.57, 6.633], [5.2, 7.943, 17.844], [5.41, 5.811, 8.023], [2.508, 6.942, 7.05], [4.436, 9.878, 10.754], [4.794, 4.358, 10.752], [7.701, 8.885, 9.644], [2.224, 7.022, 8.642], [3.272, 8.268, 6.557], [9.987, 6.098, 8.288], [8.67, 9.215, 6.848], [1.891, 0.118, 6.016], [8.54, 8.043, 10.732], [4.352, 3.371, 7.894], [5.8, 1.021, 12.374], [10.084, 5.055, 5.885], [0.534, 0.724, 6.72], [9.74, 4.474, 10.453], [1.067, 7.062, 6.338], [2.952, 9.36, 12.865], [5.687, 5.735, 10.632], [8.748, 9.251, 8.47], [8.274, 3.358, 5.476], [9.363, 3.619, 7.915], [5.638, 2.512, 8.482], [2.942, 1.504, 12.984], [5.797, 10.153, 11.572], [6.378, 7.056, 14.653], [10.475, 5.368, 11.599], [4.597, 10.316, 5.917], [0.81, 0.624, 8.349], [6.348, 6.304, 9.223], [2.86, 0.097, 13.919], [7.291, 6.324, 15.801], [2.168, 0.381, 9.239], [7.698, 5.417, 9.218], [5.869, 8.845, 12.587], [9.494, 6.435, 12.4], [4.838, 9.744, 16.743], [6.45, 2.342, 14.662], [7.392, 8.549, 20.834], [2.028, 0.736, 24.091], [1.301, 0.436, 18.037], [7.283, 5.662, 19.662], [3.777, 7.135, 24.523], [3.777, 9.942, 24.464], [7.276, 9.944, 24.471], [7.279, 1.885, 24.522], [3.778, 4.692, 24.469], [6.122, 1.004, 16.918], [7.221, 3.482, 20.936], [4.898, 6.236, 19.608], [9.018, 4.739, 22.515], [6.695, 3.12, 18.509], [9.026, 7.46, 22.708], [9.027, 0.738, 24.094], [5.526, 9.987, 22.51], [5.199, 1.635, 20.141], [2.093, 5.353, 19.575], [6.863, 7.533, 19.214], [0.331, 8.579, 20.825], [2.028, 5.987, 24.096], [1.598, 3.255, 17.804], [10.209, 4.038, 15.499], [9.017, 9.988, 22.509], [3.76, 8.86, 20.863], [7.276, 4.695, 24.477], [5.527, 4.739, 22.514], [5.529, 0.737, 24.095], [4.13, 0.478, 14.868], [5.57, 4.247, 20.009], [8.714, 8.558, 18.725], [3.777, 1.883, 24.521], [0.278, 3.323, 22.996], [8.943, 4.485, 20.361], [1.999, 3.408, 19.981], [2.025, 4.734, 22.513], [0.841, 9.144, 17.226], [3.78, 8.573, 22.992], [2.028, 2.208, 22.704], [5.528, 7.46, 22.71], [2.025, 9.983, 22.508], [0.98, 6.954, 19.652], [2.046, 7.564, 16.501], [0.275, 9.942, 24.461], [0.278, 7.135, 24.521], [0.36, 6.715, 17.697], [8.21, 2.281, 16.535], [0.278, 8.572, 22.991], [8.012, 0.854, 20.076], [7.278, 3.328, 22.998], [9.189, 9.679, 20.39], [7.279, 7.136, 24.524], [3.778, 3.324, 22.995], [0.215, 3.406, 20.852], [3.935, 0.003, 19.941], [0.279, 1.884, 24.52], [9.026, 5.989, 24.099], [5.53, 2.21, 22.709], [2.678, 7.813, 18.592], [9.48, 8.008, 16.965], [5.529, 5.988, 24.099], [9.028, 2.212, 22.707], [0.276, 4.693, 24.466], [2.344, 1.314, 19.719], [5.96, 3.168, 16.588], [3.809, 3.623, 20.833], [2.028, 7.457, 22.706], [3.373, 10.43, 17.9], [7.277, 8.577, 22.995], [2.925, 4.259, 16.688], [10.36, 0.318, 19.266], [9.925, 2.992, 16.949], [0.104, 5.75, 14.573], [6.607, 1.241, 19.043], [5.743, 10.006, 18.86], [4.338, 3.715, 12.187], [8.998, 0.764, 13.819], [9.856, 6.167, 20.291], [4.461, 3.744, 17.943], [8.991, 9.679, 15.906], [7.496, 7.206, 17.152], [0.278, 1.378, 16.634], [10.24, 9.777, 14.286], [1.472, 0.051, 14.687], [6.436, 9.608, 15.095], [0.53, 4.654, 12.941], [4.766, 2.211, 13.634], [9.453, 3.833, 18.502], [4.161, 3.336, 15.356], [3.519, 8.607, 15.783], [6.747, 4.873, 16.061], [7.664, 0.786, 15.268], [2.055, 2.797, 11.512], [0.454, 7.784, 15.038]]}, "structure_after_r2SCAN": {"cell_angstrom": [10.5, 10.5, 30.0], "elements": "O Si O O O O O O O O O O O Si Si Si O O Si Si O O O O Si Si O Si Si O Si O Si O O O O Si O Si Si O O O Si O O O O O Si O O O O O O O Si O Si O Si O O Si Si Si Si O O O Hf O O Hf Hf O O O O O O O O O O O O Hf O O O Hf O Hf O O O O O O Hf O Hf O O Hf Hf Hf O O Hf O O O Hf Hf O O O O Hf O Hf Hf O Hf O Hf O Hf O O Hf Hf O O O Hf O O O Hf Sn O Nb Sn Nb O O O O O O O O Sn O O O Sn O O O O Sn Sn O", "tags": "0110011100010000110011011111000110010011100000101001011000011110001100111112112222211121222111121121222111221121222211221121212211222112221112121111111111111111111111111", "positions_angstrom": [[9.02, 7.674, 6.358], [9.249, 8.013, 12.144], [1.108, 6.208, 10.787], [6.569, 7.898, 8.967], [5.704, 0.952, 8.009], [3.642, 6.098, 17.101], [10.529, 8.933, 12.397], [2.7, 1.726, 9.931], [7.184, 9.766, 6.42], [5.627, 4.313, 5.792], [6.888, 3.154, 7.676], [2.032, 5.617, 15.377], [9.786, 10.264, 6.317], [10.114, 6.482, 6.696], [3.222, 9.884, 6.638], [6.782, 3.162, 6.048], [8.28, 8.466, 13.37], [8.964, 6.41, 15.293], [4.653, 4.762, 7.057], [9.652, 3.538, 6.332], [3.342, 4.952, 10.128], [3.316, 7.511, 10.975], [3.261, 10.345, 8.19], [5.576, 3.095, 10.005], [6.723, 8.47, 13.857], [2.544, 6.401, 10.103], [1.918, 9.732, 10.374], [4.115, 6.925, 18.43], [9.175, 4.836, 8.954], [6.327, 1.685, 5.557], [5.993, 0.391, 6.485], [7.049, 10.088, 10.436], [3.142, 9.1, 11.236], [0.166, 2.249, 6.191], [3.303, 5.57, 6.633], [5.274, 7.911, 17.823], [5.41, 5.811, 8.023], [2.508, 6.942, 7.05], [4.466, 9.855, 10.697], [4.793, 4.362, 10.738], [7.719, 8.862, 9.637], [2.224, 7.022, 8.642], [3.272, 8.268, 6.557], [9.987, 6.098, 8.288], [8.67, 9.215, 6.848], [1.891, 0.118, 6.016], [8.569, 8.002, 10.702], [4.352, 3.371, 7.894], [5.819, 1.012, 12.303], [10.084, 5.055, 5.885], [0.534, 0.724, 6.72], [9.752, 4.464, 10.439], [1.067, 7.062, 6.338], [3.01, 9.349, 12.829], [5.687, 5.735, 10.632], [8.748, 9.251, 8.47], [8.274, 3.358, 5.476], [9.363, 3.619, 7.915], [5.638, 2.512, 8.482], [2.976, 1.492, 12.977], [5.823, 10.137, 11.516], [6.455, 7.033, 14.547], [10.499, 5.364, 11.559], [4.597, 10.316, 5.917], [0.81, 0.624, 8.349], [6.348, 6.304, 9.223], [2.932, 0.072, 13.889], [7.374, 6.311, 15.692], [2.168, 0.381, 9.239], [7.698, 5.417, 9.218], [5.91, 8.831, 12.526], [9.542, 6.419, 12.394], [4.962, 9.701, 16.639], [6.546, 2.319, 14.564], [7.466, 8.456, 20.753], [2.13, 0.627, 24.007], [1.396, 0.356, 17.936], [7.362, 5.562, 19.549], [3.88, 7.026, 24.438], [3.879, 9.833, 24.379], [7.378, 9.835, 24.387], [7.381, 1.776, 24.437], [3.88, 4.584, 24.384], [6.261, 0.985, 16.832], [7.306, 3.382, 20.851], [4.963, 6.168, 19.564], [9.12, 4.63, 22.431], [6.824, 3.079, 18.406], [9.129, 7.352, 22.623], [9.129, 0.63, 24.009], [5.628, 9.878, 22.426], [5.322, 1.6, 20.036], [2.155, 5.336, 19.544], [6.972, 7.44, 19.112], [0.422, 8.47, 20.778], [2.13, 5.878, 24.011], [1.7, 3.273, 17.709], [10.353, 4.018, 15.396], [9.119, 9.879, 22.425], [3.92, 8.916, 20.814], [7.378, 4.586, 24.392], [5.629, 4.63, 22.43], [5.631, 0.629, 24.011], [4.221, 0.459, 14.809], [5.656, 4.169, 19.883], [8.857, 8.424, 18.664], [3.88, 1.774, 24.437], [0.381, 3.215, 22.911], [9.032, 4.389, 20.266], [2.094, 3.382, 19.874], [2.128, 4.626, 22.429], [0.931, 9.074, 17.151], [3.882, 8.464, 22.908], [2.131, 2.099, 22.62], [5.63, 7.351, 22.626], [2.127, 9.875, 22.424], [1.001, 6.899, 19.508], [2.164, 7.539, 16.405], [0.378, 9.834, 24.377], [0.381, 7.026, 24.437], [0.447, 6.637, 17.558], [8.323, 2.301, 16.408], [0.38, 8.463, 22.907], [8.149, 0.76, 19.945], [7.38, 3.22, 22.914], [9.284, 9.579, 20.298], [7.381, 7.028, 24.44], [3.881, 3.215, 22.911], [0.325, 3.323, 20.784], [4.052, 0.036, 19.768], [0.382, 1.775, 24.436], [9.129, 5.88, 24.014], [5.632, 2.102, 22.625], [2.754, 7.808, 18.564], [9.568, 7.953, 16.848], [5.631, 5.879, 24.015], [9.13, 2.103, 22.623], [0.379, 4.584, 24.382], [2.456, 1.291, 19.601], [6.08, 3.144, 16.489], [3.897, 3.537, 20.754], [2.13, 7.349, 22.622], [3.474, 10.41, 17.764], [7.38, 8.468, 22.911], [3.042, 4.256, 16.609], [10.53, 0.193, 19.245], [10.048, 2.982, 16.855], [0.217, 5.731, 14.501], [6.748, 1.208, 18.929], [5.85, 9.995, 18.738], [4.321, 3.69, 12.16], [9.12, 0.76, 13.742], [9.912, 6.087, 20.203], [4.57, 3.72, 17.869], [9.084, 9.663, 15.842], [7.56, 7.21, 17.036], [0.345, 1.332, 16.602], [10.328, 9.753, 14.218], [1.559, 0.005, 14.684], [6.528, 9.597, 15.018], [0.616, 4.632, 12.86], [4.83, 2.183, 13.585], [9.565, 3.78, 18.422], [4.261, 3.313, 15.288], [3.648, 8.564, 15.691], [6.82, 4.87, 15.981], [7.782, 0.778, 15.182], [2.115, 2.781, 11.53], [0.554, 7.749, 14.962]]}, "run_times": ["melt and quench of 2 cells with the learned potential PET-MAD, 64 runs (169 atoms): 3,264 to 5,570 s each on 4 vCPUs (AMD EPYC, Intel Xeon).", "r²SCAN relaxation, 126 runs (169 atoms): 157 to 1,310 s each on 16 vCPUs (AMD EPYC, Intel Xeon).", "HSE06 single point, 3 runs (169 atoms): 434 to 859 s each on 16 vCPUs (AMD EPYC, Intel Xeon)."]}